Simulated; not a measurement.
{"property": "core-level binding energies and their shifts (XPS)", "surface": "bare C54-TiSi₂(001)", "species": "N2O (nitrous oxide), adsorbed whole. Its O is bonded to 1 Ti of the surface; 2 of its N are each bonded to 1 Si and 1 Ti of the surface. Within the slab 1 Si–Si bond formed.", "structure_from": "r²SCAN+rVV10 in our DFT code relaxed it, after a search with a learned potential. It's the lowest structure found in which the adsorbate stays whole, but the search also met a lower product of a reaction. In that functional it lies at -2.89 eV from the clean slab and the free adsorbate.", "series": ["Core levels after adsorption of oxidants on bare C54-TiSi₂(001), changing the oxidant", "Core levels after adsorption of N2O on bare silicides and aluminides, changing the compound"], "slab": "The slab was cut from the bulk crystal, with 4 atomic layers. The lowest 2 are held at the bulk's places. Here its cell has 32 Ti, 64 Si, 2 N and O in all, on 1.57 nm², which makes 0.64 of the added species per nm². This four-layer slab takes a slight (2×1) distortion, which is calculated and not a measured one. The clean face is metastable, as a rearranged form of a slab of 96 atoms lies about 1.1 eV lower in r²SCAN+rVV10.", "definition": "A binding energy is the energy that takes one electron out of that atom's core shell, with the other electrons relaxed and the nuclei held, as in the main line of an X-ray photoelectron spectrum (XPS). It counts from the Fermi level. For a shift from a gas, the clean face's work function is added. A shift is this line less the other, so that a positive one is a higher binding energy. Its initial-state part is the change in the depth of the shell's Kohn–Sham level without a hole, and its final-state part is the rest, which is negative where the hole is better screened. Satellites, multiplets and vibrations are left out.", "method": "Plane-wave PAW DFT in VASP 6.6.1, in r²SCAN, RPBE and PBEsol, all on that one structure, with a cutoff of 450 eV, real-space projectors, Gaussian smearing of 0.15 eV, a Γ-centred 3×3 mesh, and the Coulomb kernel cut off across the vacuum. The PAW files are Ti_sv, Si_GW, N_GW and O. Each energy is the difference of two self-consistent total energies, with and without the hole (ΔSCF). The hole is spherical and has no spin, and the rest of the core is frozen. The runs have no spin. The electron goes to the Fermi level. Our own classical correction, for a charge and its mirror image with the calculated dipole, takes out the repulsion of the hole's periodic images. Charges are Bader's, from critic2, and count the hole's own. They're only a rough guide to a shift, since a hole makes its atom's basin swell, and the border between two atoms of one element moves easily. So a species' gain of Bader electrons overstates what the hole draws from the slab, most of all where its atom is bonded to the surface. A bond here is a distance within about 0.4 Å of the sum of two covalent radii.", "scale": "The calculation gives only differences, so each functional is made to match one measured line of each element, which no shift depends on: O 1s at 539.9 eV in H2O gas (as given by Ozaki et al., 2016); N 1s at 405.52 eV in NH3 gas (as given by Jana and Herbert, 2023); Ti 2p3/2 at 453.8 eV from the Fermi level in titanium (as given by the X-Ray Data Booklet); Si 2p3/2 at 107.1 eV in SiH4 gas (our estimate from the 107.3 eV that Ozaki et al., 2016 give for Si 2p, which we take for the doublet's centre).", "known_errors": "Our lab check was on faces of metals, clean and with atoms or small molecules. r²SCAN missed 19 measured shifts of the substrate's own top atoms by 0.07 eV on average, or 20% of their mean size (RPBE by 0.06 eV and PBEsol by 0.06 eV), and by 0.1 at most, and had the right sign in 15 of the 15 of 0.2 eV or more. It missed 34 binding energies by 0.20 eV on average, or 0.05% (RPBE by 0.26 eV and PBEsol by 0.27 eV), and by 0.7 at most. In a change of those from one species or surface to another it missed by 0.29 eV, or 23% of the changes' mean size. That met our own marks. It had no case like this one, with such a species on this sort of substrate, so these values' errors may be larger. The scale of Ti is set in a metallic crystal, and carries over to other materials less well. On such scales r²SCAN's binding energies of gases were off from measurements by -0.1 to +0.1 eV for Sn, -1.2 to -0.3 eV for Ti, -1.1 to -0.3 eV for Cr, +0.3 to +0.4 eV for Fe and +0.2 to +0.9 eV for Co (at most 0.3%), and no other element was tested. A distance between such a line and another element's has that error too, and shifts between like compounds should be surer. On the molecules by which we chose the PAW files, r²SCAN's shifts differed on average from those of all-electron PySCF, whose whole core relaxes, by 0.03 eV for O (2%; 8 molecules; 0.05 eV in the final-state part alone), 0.04 eV for N (1%; 8 molecules; 0.02 eV in the final-state part alone), 0.09 eV for Ti (3%; 3 molecules; 0.10 eV in the final-state part alone) and 0.18 eV for Si (7%; 6 molecules; 0.11 eV in the final-state part alone). In tests on Al, Cu or Ru, a line moved by 0.02 eV on average and 0.07 at most with the holes twice as far apart, at the same coverage (6 holes, in PBEsol); by 0.01 eV on average and 0.02 at most with a finer k-mesh (6 holes, in PBEsol); by 0.04 eV on average and 0.14 at most with a cutoff of 600 eV and exact projectors (6 holes, in r²SCAN). At the top of a tall species the holes' distance moved one by 0.11 eV. No thicker slab of a metal was tested. No shift of a surface species from a free molecule was checked against measurements, and such a one also has the error of the face's vacuum level. The lines are for this coverage, and include the field of the species in the other cells. In three PBEsol tests outside metals, a quarter of the coverage moved a line by 0.14 to 0.37 eV, or 14 to 27% of the species' change to the vacuum level. A line also depends on its structure: bonds 0.02 Å shorter moved one molecule's Hf 4f by 0.22 eV.", "substrate": {"about": "Its own lines are of a hole in a supercell of 108 atoms of the bulk crystal, at the slab's calculated lattice. The scales' crystals have lattices of their own, so even a pure metal's line can differ a little from the one that sets its scale.", "binding_energy_eV": {"Ti 2p3/2": {"r²SCAN": 453.35, "RPBE": 453.39, "PBEsol": 453.36}, "Si 2p3/2": {"r²SCAN": 98.97, "RPBE": 99.08, "PBEsol": 99.16}}, "clean_face's_work_function_eV": {"r²SCAN": 3.76, "RPBE": 3.66, "PBEsol": 3.84}, "work_function_with_the_species_in_r²SCAN_eV": 4.06}, "lines": [{"line": "O 1s", "atom": "O1", "which_is": "O in N2O, bonded to N, and to Ti of the surface", "atoms_like_it_with_itself": 1, "bond_lengths_ang": {"N": [1.38], "surface Ti": [1.92]}, "height_over_the_clean_face's_outermost_heavy_atom_ang": 1.8, "binding_energy_eV": {"r²SCAN": 531.07, "RPBE": 531.07, "PBEsol": 531.24}, "shifts": [{"from": "free N2O's O bonded to N", "eV": {"r²SCAN": -6.97, "RPBE": -6.91, "PBEsol": -6.73}, "initial-state_part_in_r²SCAN_eV": -2.32, "final-state_part_in_r²SCAN_eV": -4.65}], "in_r²SCAN": {"bader_charge_without_and_with_the_hole_e": [-0.67, -0.46], "species'_gain_of_bader_electrons_with_the_hole": 0.67, "correction_for_the_hole's_images_already_included_eV": 0.0}}, {"line": "N 1s", "atom": "N2", "which_is": "N in N2O, bonded to O and N, and to Si and Ti of the surface", "atoms_like_it_with_itself": 1, "bond_lengths_ang": {"O": [1.38], "N": [1.42], "surface Si": [1.78], "surface Ti": [2.12]}, "height_over_the_clean_face's_outermost_heavy_atom_ang": 1.0, "binding_energy_eV": {"r²SCAN": 399.95, "RPBE": 399.96, "PBEsol": 400.17}, "shifts": [{"from": "free N2O's N bonded to N and O", "eV": {"r²SCAN": -8.88, "RPBE": -8.57, "PBEsol": -8.37}, "initial-state_part_in_r²SCAN_eV": -3.61, "final-state_part_in_r²SCAN_eV": -5.27}], "in_r²SCAN": {"bader_charge_without_and_with_the_hole_e": [-0.63, -0.68], "species'_gain_of_bader_electrons_with_the_hole": 0.69, "correction_for_the_hole's_images_already_included_eV": 0.0}}, {"line": "N 1s", "atom": "N3", "which_is": "N in N2O, bonded to N, and to Si and Ti of the surface", "atoms_like_it_with_itself": 1, "bond_lengths_ang": {"N": [1.42], "surface Si": [1.77], "surface Ti": [2.05]}, "height_over_the_clean_face's_outermost_heavy_atom_ang": 1.0, "binding_energy_eV": {"r²SCAN": 397.38, "RPBE": 397.41, "PBEsol": 397.62}, "shifts": [{"from": "free N2O's N bonded to N", "eV": {"r²SCAN": -7.38, "RPBE": -7.2, "PBEsol": -7.0}, "initial-state_part_in_r²SCAN_eV": -2.38, "final-state_part_in_r²SCAN_eV": -5.0}], "in_r²SCAN": {"bader_charge_without_and_with_the_hole_e": [-1.2, -1.06], "species'_gain_of_bader_electrons_with_the_hole": 0.68, "correction_for_the_hole's_images_already_included_eV": 0.0}}, {"line": "Ti 2p3/2", "atom": "Ti4", "which_is": "surface Ti bonded to 7 Si, and to O and N of the species", "atoms_like_it_with_itself": 1, "bond_lengths_ang": {"Si": "2.62 to 2.87", "species O": [1.92], "species N": [2.12]}, "height_over_the_clean_face's_outermost_heavy_atom_ang": 0.1, "binding_energy_eV": {"r²SCAN": 454.12, "RPBE": 454.11, "PBEsol": 454.08}, "shifts": [{"from": "the substrate's own line", "eV": {"r²SCAN": 0.76, "RPBE": 0.72, "PBEsol": 0.72}, "initial-state_part_in_r²SCAN_eV": 0.95, "final-state_part_in_r²SCAN_eV": -0.19}], "in_r²SCAN": {"bader_charge_without_and_with_the_hole_e": [1.46, 1.06], "correction_for_the_hole's_images_already_included_eV": 0.0}}, {"line": "Si 2p3/2", "atom": "Si5", "which_is": "surface Si bonded to 2 Si and 3 Ti, and to N of the species", "atoms_like_it_with_itself": 2, "bond_lengths_ang": {"Si": [2.49, 2.59], "Ti": [2.52, 2.58, 2.84], "species N": [1.77]}, "height_over_the_clean_face's_outermost_heavy_atom_ang": 0.0, "binding_energy_eV": {"r²SCAN": 99.5, "RPBE": 99.56, "PBEsol": 99.65}, "shifts": [{"from": "the substrate's own line", "eV": {"r²SCAN": 0.52, "RPBE": 0.48, "PBEsol": 0.49}, "initial-state_part_in_r²SCAN_eV": 0.47, "final-state_part_in_r²SCAN_eV": 0.05}], "in_r²SCAN": {"bader_charge_without_and_with_the_hole_e": [0.38, -0.19], "range_of_the_like_atoms'_initial-state_shifts_from_this_one_eV": [0.0, 0.15], "correction_for_the_hole's_images_already_included_eV": 0.0}}, {"line": "Ti 2p3/2", "atom": "Ti6", "which_is": "surface Ti bonded to 7 Si, and to N of the species", "atoms_like_it_with_itself": 1, "bond_lengths_ang": {"Si": "2.52 to 2.85", "species N": [2.05]}, "height_over_the_clean_face's_outermost_heavy_atom_ang": 0.0, "binding_energy_eV": {"r²SCAN": 453.89, "RPBE": 453.9, "PBEsol": 453.87}, "shifts": [{"from": "the substrate's own line", "eV": {"r²SCAN": 0.54, "RPBE": 0.5, "PBEsol": 0.5}, "initial-state_part_in_r²SCAN_eV": 0.79, "final-state_part_in_r²SCAN_eV": -0.25}], "in_r²SCAN": {"bader_charge_without_and_with_the_hole_e": [1.37, 0.97], "correction_for_the_hole's_images_already_included_eV": 0.0}}], "agreement_of_the_functionals": {"shifts_whose_sign_they_agree_on": 6, "shifts_whose_sign_they_disagree_on": 0, "their_mean_span": "0.21 eV, or 5% of the shifts' mean size"}, "clean_face's_top_atoms'_binding_energies_in_r²SCAN_eV": ["Si bonded to 2 Si and 4 Ti, 0.1 Å deep: 99.04", "Ti bonded to 8 Si, 0.1 Å deep: 453.74", "Ti bonded to 10 Si, 2.2 Å deep: 453.35", "Ti bonded to 10 Si, 2.1 Å deep: 453.68", "Si bonded to 2 Si and 5 Ti, 2.2 Å deep: 99.11"], "structure": {"about": "In Å, with z along the outward normal. The atoms with lines are numbered, and the rest of the species and the slab's nearest atoms follow.", "cell_ang": [[12.547, 0.0, 0.0], [-1.763, 12.492, 0.0], [0.0, 0.0, 19.0]], "atoms": ["O1 0.00 0.00 0.00", "N2 0.89 -0.65 -0.84", "N3 0.94 -2.06 -0.82", "Ti4 -0.84 0.23 -1.71", "Si5 -0.42 -2.57 -1.83", "Ti6 2.52 -2.84 -1.87", "Si 2.25 -0.07 -1.85", "Si -2.76 -1.74 -1.81", "Si 2.14 -1.54 -3.99", "Ti -2.02 -4.52 -1.91", "Ti 0.38 -3.68 -4.02", "Si -0.44 -1.08 -3.95", "Si 3.11 -4.16 -4.04", "Si 3.43 -5.30 -1.92", "Si -1.67 2.72 -1.92", "Si -1.39 1.50 -4.02", "Si 4.50 -0.98 -1.75", "Si 0.81 -5.12 -1.92", "Si 5.31 -3.36 -1.87", "Si -3.65 0.67 -1.86", "Si 0.95 2.47 -1.95", "Si -2.36 -3.10 -3.99", "Ti 1.35 1.03 -4.03", "Ti 4.88 -2.09 -4.05", "Ti -3.17 -0.55 -4.05"]}, "run_times": ["the ground state of a slab in VASP, in PBEsol and then RPBE and then r²SCAN (99 atoms): 2,433 s on 16 vCPUs (AMD EPYC).", "a core hole of a slab in VASP, in PBEsol and then RPBE and then r²SCAN, 6 runs (99 atoms): 2,020 to 6,583 s each on 16 vCPUs (AMD EPYC)."]}